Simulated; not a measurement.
{"formula": "YOCl", "space_group": "P4/nmm", "property": "lattice thermal conductivity", "of": {"temperature_K": 300}, "method": {"name": "the phonons' Boltzmann equation with three-phonon, four-phonon and isotope scattering, and wave-like tunnelling between branches, on forces from r²SCAN", "program": "The DFT code, phono3py 4.13 and FourPhonon 1.3, with our own scripts for the force constants", "known_error": "In our test of r²SCAN near 300 K on 44 crystals that are bonded in three dimensions, it lay typically 13% above single crystals' measured values and 50% above polycrystals', and one in ten was off by a factor of 2."}, "notes": ["The conductivity is a mean over directions, for the perfect lattice as it is at 0 K, whether or not that survives to this temperature.", "The force constants were fitted to the forces in 108 randomly displaced supercells, with Born charges found by perturbation theory with r²SCAN.", "The strongest bonds set the cubic forces' share, which says little of a loosely held atom.", "The carriers' medians are weighted by the heat that each mode carries, and that of the free path needn't be the product of the other two. These medians follow whichever modes still carry the heat, so more scattering can raise them.", "The carriers' speed along a direction is only its part that way, and the figures that name no direction are of the mean.", "Branches are counted from the lowest at each wavevector.", "The phonons' mesh has 2,025 wavevectors, and a listed mode's share of the heat is that of all its equivalent wavevectors together. The modes nearest Γ also stand for the longer waves that the mesh misses, so their shares, and those of the lowest frequencies, depend on the mesh.", "Tunnelling between branches is in the conductivity, and is left out of the shares of the heat and of the medians.", "Wavevectors q are in the reciprocal axes of the conventional cell.", "The remaining notes are on the crystal's structure and ground state.", "A real form can lie above another if it is made at high pressure or temperature. DFT can also misrank two forms, as r²SCAN puts rutile above anatase, and hcp Co above bcc.", "The gap in r²SCAN is typically 20 to 30% too narrow, by our tests."], "values": {"conductivity_W_per_m_K": 5.3, "conductivity_by_axis_W_per_m_K": {"a": 7.2, "b": 7.2, "c": 1.7}, "isotopically_pure_conductivity_W_per_m_K": 5.4, "conductivity_in_100_nm_grains_W_per_m_K": 4.4, "conductivity_by_axis_within_one_100_nm_grain_W_per_m_K": {"a": 5.9, "b": 5.9, "c": 1.4}, "frequency_below_which_heat_is_carried_in_100_nm_grains_cm-1": {"50%": 115, "90%": 440}, "percent_of_heat_by_the_lowest_three_branches_in_100_nm_grains": 50, "lattice_thermal_diffusivity_mm2_per_s": 2.5, "isochoric_heat_capacity_MJ_per_m3_K": 2.1, "heat_carriers": {"median_free_path_nm": 6.6, "median_speed_km_per_s": 3.2, "median_lifetime_ps": 2.3, "percent_of_heat_capacity_that_carries_half_the_heat": 5.9}, "heat_carriers_along_the_best_direction": {"median_speed_km_per_s": 2.5, "median_lifetime_ps": 2.3, "percent_of_heat_capacity_that_carries_half_the_heat": 3.8}, "heat_carriers_along_the_worst_direction": {"median_speed_km_per_s": 1.8, "median_lifetime_ps": 2.5, "percent_of_heat_capacity_that_carries_half_the_heat": 1.5}, "frequency_below_which_heat_is_carried_cm-1": {"50%": 96, "90%": 432}, "percent_of_heat_by_frequency_cm-1": {"0 to 50": 25, "50 to 100": 26, "100 to 150": 17, "150 to 200": 10, "200 to 250": 3, "250 to 300": 0, "300 to 350": 0, "350 to 400": 4, "400 to 450": 9, "450 to 500": 4, "over 500": 2}, "percent_of_heat_by_branch": {"1": 16, "2": 23, "3": 20, "4": 5, "5": 4, "6": 3, "7 to 18": 31}, "modes_that_carry_the_most_heat": [{"branch": 3, "at": "q = (1/15, 0, 0)", "equivalent_wavevectors": 4, "frequency_cm-1": 34, "speed_km_per_s": 5.9, "lifetime_ps": 46, "percent_of_heat": 4.7}, {"branch": 2, "at": "q = (1/15, 1/15, 0)", "equivalent_wavevectors": 4, "frequency_cm-1": 29, "speed_km_per_s": 3.6, "lifetime_ps": 68, "percent_of_heat": 2.2}, {"branch": 2, "at": "q = (1/15, 0, 0)", "equivalent_wavevectors": 4, "frequency_cm-1": 22, "speed_km_per_s": 3.8, "lifetime_ps": 44, "percent_of_heat": 1.9}, {"branch": 3, "at": "q = (1/15, 0, 1/9)", "equivalent_wavevectors": 8, "frequency_cm-1": 41, "speed_km_per_s": 5.4, "lifetime_ps": 13, "percent_of_heat": 1.9}, {"branch": 2, "at": "q = (1/15, 0, 1/9)", "equivalent_wavevectors": 8, "frequency_cm-1": 27, "speed_km_per_s": 3.5, "lifetime_ps": 21, "percent_of_heat": 1.3}, {"branch": 2, "at": "q = (2/15, 1/15, 1/9)", "equivalent_wavevectors": 16, "frequency_cm-1": 49, "speed_km_per_s": 3.5, "lifetime_ps": 14, "percent_of_heat": 1.2}, {"branch": 2, "at": "q = (1/15, 1/15, 1/9)", "equivalent_wavevectors": 8, "frequency_cm-1": 32, "speed_km_per_s": 3.4, "lifetime_ps": 24, "percent_of_heat": 1.2}, {"branch": 3, "at": "q = (1/15, 1/15, 0)", "equivalent_wavevectors": 4, "frequency_cm-1": 49, "speed_km_per_s": 5.7, "lifetime_ps": 15, "percent_of_heat": 1.2}], "heat_capacity_weighted_anharmonic_linewidth_percent_of_frequency": 2.5, "cubic_forces_at_classical_thermal_displacements_percent_of_harmonic": 13, "four_phonon_percent_of_heat_carrying_phonons_scattering": 12, "tunnelling_percent_of_conductivity": 3}, "structure": {"origin_choice": 2, "cell": {"a": 3.888, "c": 6.717}, "sites": [["Y", "2c", 0.25, 0.25, 0.166], ["O", "2a", 0.75, 0.25, 0], ["Cl", "2c", 0.25, 0.25, 0.6305]], "relaxed_in": "r²SCAN", "starting_structure": "a measured one from the Crystallography Open Database"}, "ground_state": {"method": "r²SCAN", "program": "dft", "energy_above_hull_meV_per_atom": 17, "magnetic_order": "none"}, "notes_on_the_results": {"notes": ["The conductivity would be 14% higher without four-phonon scattering, and 1% lower in the relaxation-time approximation.", "Our own correction for the longest sound waves, which phono3py's mesh samples poorly, gives 7% of the conductivity.", "The grains' walls are taken to scatter every phonon. The conductivity in grains includes 0.17 W/(m K) of tunnelling, which was calculated again with the walls' scattering added to the modes' widths. The values by axis within one grain include tunnelling.", "Tunnelling isn't calculated again for the mean values without four-phonon scattering and with one isotope of each element, but is held at 0.17 W/(m K).", "By the fitted force constants, the lowest optical mode at Γ is 100 cm⁻¹, moving the atoms mostly perpendicular to c, with 74% of its kinetic energy on Cl and 24% on Y; and the lowest mode of the waves that double the cell, at Z, is 46 cm⁻¹, moving the atoms mostly perpendicular to c, with 86% of its kinetic energy on Y and 13% on O. A mode can be low because its atoms are heavy, so these shares needn't show which atom is held most loosely.", "A separate calculation of its harmonic spectrum, by frozen waves, found no imaginary mode at its own wavevectors.", "The remaining notes are on the crystal's structure and ground state.", "The crystal lies 17 meV per atom above another structure of this formula, one from the Materials Project in space group R-3m."]}, "run_times": {"this_property": ["Drawing of randomly displaced supercells: 1 s on 4 vCPUs (AMD EPYC).", "r²SCAN single point, 112 runs: from 5 s (18 atoms, 8 k-points) to 15 s (30 atoms, 8 k-points) on 4 vCPUs (AMD EPYC), summing to 19 min.", "r²SCAN DFPT permittivity and Born charges with their ground state (6 atoms, 100 k-points, further k-points of its own for the field's response): 13 s on 4 vCPUs (AMD EPYC).", "phono3py and FourPhonon, phonon Boltzmann transport with three-phonon scattering and randomly sampled four-phonon processes, after a fit of force constants to given forces (6 atoms, 2,025 three-phonon q-points): 4.2 min on 16 vCPUs (AMD EPYC).", "Together these used 2.4 vCPU-hours."]}}